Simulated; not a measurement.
{"material": "amorphous Sr₂Y₂O₅ on GaN", "family": "amorphous insulators on GaN and silicon carbide", "design": {"channel": "GaN", "host": "Y", "guest": "Sr", "share": 0.5, "nitrogen": 0}, "what": "one cell of amorphous Sr₂Y₂O₅", "formula": "Sr22Y22O55", "method": "Quenched from the melt with the learned potential PET-MAD, which also gave the vibrations, and relaxed with its cell in r²SCAN (our DFT code). The gap with vibrations is from one snapshot, so its difference from the gap at rest is noisy. A gap is at Γ. It passes over one filled level for every 20 anions, and up to as many empty ones that are spread over fewer than ten atoms. The optical permittivity is from r²SCAN in VASP.", "check_against_measurements": {"summary": "Barriers for holes were compared with 18 photoemission values from three groups, mostly of simple oxides on GaN. A change of insulator within one group's values was 0.63 eV off, against 1.03 eV for predicting no change, but among the metal oxides alone it was hardly better than predicting no change. Barriers for electrons failed the same check (1.6 eV off, no better than no change), and oxynitrides, the interface's own dipole and the other properties are unchecked.", "properties": {"barrier for holes": {"bar": "missed, with an error in a change of 0.63 eV, where 0.5 was allowed and predicting no change gives 1.03", "least_change_taken_as_resolved": "0.65 eV"}}, "failed": {"barrier for electrons": "an error in a change of 1.63 eV, against a bar of 0.50 and 1.60 for predicting no change"}}, "known_limit": "Against 12 measured cases on GaN and SiC, ten of this method's conduction edges were within about 0.8 eV, as often high as low. MgO's was about 3 eV too low, and that of an oxide of Al and Ti 1.5 eV too high. So a change in the barrier for electrons between insulators was no better than predicting none.", "caveats": ["By our own rule, a cell is partly crystallised if its cations' strongest Bragg peak is over half a perfect crystal's. Glassy ones have 0.15 to 0.4 of it, and some lie between.", "The hybrid's gaps of these glasses can miss those of real films by about 2 eV either way. Silica's is 9.9 eV against a measured 8.9 (Afanas'ev and Stesmans, 2000), and MgO's barriers on GaN are 2.3 eV for holes and 0.1 for electrons, against a measured 1.2 and 2.8 (Supardan and colleagues, 2019)."], "quench_ps": 13.8, "partly_crystallised": true, "density_g_cm3": 4.587, "optical_permittivity_zz": 3.492, "gap_ev": {"r2scan": 3.23, "hse06": 4.189, "dielectric_dependent_pbe0": 5.226, "dielectric_dependent_pbe0_with_vibrations": 4.98}, "cations": {"Sr": {"anions_around": 5.682, "median_bond_angstrom": 2.54}, "Y": {"anions_around": 5.636, "median_bond_angstrom": 2.256}}, "largest_force_left_ev_angstrom": 0.04, "structure_from_learned_potential": {"lattice_angstrom": [[12.075, 0.0, 0.0], [0.0, 12.075, 0.0], [0.0, 0.0, 12.075]], "sites_fractional": [["Y", 0.1244, 0.0812, 0.8029], ["Y", 0.9379, 0.0703, 0.0316], ["O", 0.8178, 0.205, 0.0434], ["Sr", 0.7342, 0.8359, 0.0784], ["Sr", 0.2014, 0.2717, 0.2972], ["O", 0.2285, 0.7064, 0.6593], ["Y", 0.7731, 0.9876, 0.2991], ["Sr", 0.7913, 0.6081, 0.8612], ["O", 0.279, 0.9552, 0.6839], ["O", 0.8851, 0.6956, 0.0832], ["Y", 0.9231, 0.7706, 0.2607], ["O", 0.8594, 0.1221, 0.3741], ["Y", 0.6967, 0.3296, 0.1012], ["Sr", 0.9549, 0.3473, 0.9433], ["O", 0.4598, 0.9948, 0.4722], ["O", 0.0402, 0.4741, 0.0952], ["O", 0.1018, 0.7508, 0.1819], ["Y", 0.1224, 0.5463, 0.2763], ["O", 0.1633, 0.6653, 0.8933], ["O", 0.6431, 0.48, 0.7861], ["Sr", 0.1045, 0.3237, 0.5846], ["Sr", 0.5567, 0.5429, 0.9723], ["Y", 0.0513, 0.6081, 0.7408], ["O", 0.9948, 0.1648, 0.8816], ["O", 0.9507, 0.9441, 0.6376], ["O", 0.3967, 0.7085, 0.8444], ["O", 0.558, 0.451, 0.1571], ["O", 0.9034, 0.9423, 0.173], ["Sr", 0.4636, 0.0205, 0.2661], ["O", 0.0885, 0.9098, 0.8867], ["Y", 0.588, 0.0609, 0.5681], ["O", 0.569, 0.2619, 0.9832], ["Sr", 0.576, 0.8129, 0.7696], ["O", 0.4239, 0.4566, 0.6552], ["Sr", 0.2289, 0.5329, 0.0287], ["Sr", 0.5983, 0.5662, 0.6036], ["Y", 0.8316, 0.8074, 0.5527], ["Y", 0.8824, 0.5235, 0.1465], ["O", 0.1739, 0.4796, 0.6967], ["Sr", 0.6579, 0.0842, 0.9681], ["O", 0.7862, 0.3857, 0.2599], ["O", 0.3042, 0.294, 0.4693], ["Y", 0.7807, 0.2777, 0.4171], ["Sr", 0.495, 0.3318, 0.804], ["Sr", 0.7895, 0.3595, 0.6967], ["Sr", 0.9117, 0.5324, 0.4847], ["O", 0.7379, 0.8019, 0.277], ["O", 0.9409, 0.5958, 0.3022], ["O", 0.9472, 0.8752, 0.4079], ["O", 0.1067, 0.0782, 0.1039], ["O", 0.7373, 0.4305, 0.5172], ["O", 0.2641, 0.4418, 0.2054], ["O", 0.9265, 0.4753, 0.7765], ["O", 0.2447, 0.6443, 0.3648], ["O", 0.7783, 0.4597, 0.0111], ["O", 0.735, 0.6716, 0.4726], ["Y", 0.3243, 0.5541, 0.77], ["Sr", 0.1012, 0.8255, 0.5345], ["O", 0.7052, 0.9402, 0.4781], ["O", 0.6429, 0.0145, 0.1702], ["Y", 0.6072, 0.7949, 0.4169], ["O", 0.2255, 0.9049, 0.3893], ["O", 0.1142, 0.1375, 0.6396], ["O", 0.3644, 0.9296, 0.9078], ["Y", 0.2495, 0.8158, 0.8056], ["Y", 0.9691, 0.096, 0.5239], ["Y", 0.2726, 0.0542, 0.0484], ["O", 0.4585, 0.1892, 0.6543], ["Y", 0.0449, 0.7589, 0.0007], ["Y", 0.3986, 0.0569, 0.7762], ["O", 0.8195, 0.9622, 0.939], ["O", 0.6178, 0.2121, 0.4689], ["O", 0.7668, 0.7871, 0.724], ["O", 0.9727, 0.6853, 0.5931], ["O", 0.9032, 0.2632, 0.5591], ["O", 0.4952, 0.4855, 0.4335], ["O", 0.104, 0.1373, 0.4117], ["Sr", 0.0742, 0.9967, 0.282], ["Sr", 0.4077, 0.3236, 0.0874], ["O", 0.4538, 0.7709, 0.3269], ["O", 0.5985, 0.7403, 0.9729], ["Y", 0.8991, 0.884, 0.7996], ["O", 0.5742, 0.0128, 0.7585], ["Sr", 0.3621, 0.8189, 0.5224], ["O", 0.2793, 0.1451, 0.8834], ["Sr", 0.2737, 0.5148, 0.5113], ["Sr", 0.4168, 0.5626, 0.2649], ["Y", 0.4693, 0.3242, 0.5184], ["Sr", 0.6667, 0.5215, 0.3411], ["O", 0.3436, 0.1605, 0.1756], ["O", 0.0984, 0.4453, 0.4192], ["O", 0.9502, 0.7209, 0.8528], ["O", 0.3464, 0.672, 0.1101], ["Sr", 0.2719, 0.0897, 0.5141], ["O", 0.35, 0.9141, 0.1377], ["O", 0.3768, 0.4541, 0.9163], ["Y", 0.2765, 0.7906, 0.2542], ["Y", 0.4285, 0.794, 0.0134], ["O", 0.5338, 0.755, 0.5825]]}, "structure_after_r2scan": {"lattice_angstrom": [[12.22, 0.227, 0.354], [0.227, 11.943, -0.305], [0.354, -0.305, 11.838]], "sites_fractional": [["Y", 0.0975, 0.0644, 0.7725], ["Y", 0.9459, 0.0685, 0.0191], ["O", 0.7967, 0.1589, 0.0997], ["Sr", 0.7303, 0.8251, 0.0678], ["Sr", 0.186, 0.2741, 0.2809], ["O", 0.2284, 0.6761, 0.6678], ["Y", 0.7698, 0.0295, 0.2316], ["Sr", 0.7842, 0.6007, 0.8578], ["O", 0.2575, 0.939, 0.6744], ["O", 0.8761, 0.6864, 0.1126], ["Y", 0.8863, 0.771, 0.2894], ["O", 0.8301, 0.1105, 0.3779], ["Y", 0.7159, 0.3324, 0.0904], ["Sr", 0.0232, 0.3664, 0.9097], ["O", 0.4902, 0.9836, 0.4584], ["O", 0.0651, 0.4638, 0.1053], ["O", 0.1284, 0.728, 0.1788], ["Y", 0.1262, 0.561, 0.2921], ["O", 0.1575, 0.6718, 0.9054], ["O", 0.6343, 0.4705, 0.7918], ["Sr", 0.0824, 0.334, 0.5956], ["Sr", 0.5379, 0.5477, 0.9733], ["Y", 0.0542, 0.6114, 0.7509], ["O", 0.9827, 0.1734, 0.8759], ["O", 0.9641, 0.9596, 0.6562], ["O", 0.3882, 0.6928, 0.8518], ["O", 0.5798, 0.4585, 0.1571], ["O", 0.9216, 0.9233, 0.1523], ["Sr", 0.4488, 0.0138, 0.2534], ["O", 0.0722, 0.9103, 0.8937], ["Y", 0.5851, 0.0774, 0.5744], ["O", 0.5875, 0.2713, 0.9782], ["Sr", 0.5954, 0.8364, 0.7459], ["O", 0.4142, 0.4414, 0.6605], ["Sr", 0.2363, 0.5552, 0.0467], ["Sr", 0.5777, 0.555, 0.6174], ["Y", 0.8419, 0.8259, 0.5617], ["Y", 0.9019, 0.5096, 0.153], ["O", 0.1579, 0.4533, 0.7554], ["Sr", 0.6512, 0.0792, 0.9559], ["O", 0.7929, 0.3881, 0.2578], ["O", 0.2987, 0.2909, 0.4483], ["Y", 0.7806, 0.2855, 0.4198], ["Sr", 0.4985, 0.3151, 0.8026], ["Sr", 0.7884, 0.3552, 0.7039], ["Sr", 0.9105, 0.5478, 0.5067], ["O", 0.727, 0.8594, 0.2772], ["O", 0.9479, 0.596, 0.3117], ["O", 0.9637, 0.8823, 0.4179], ["O", 0.0995, 0.091, 0.1044], ["O", 0.7399, 0.4495, 0.5205], ["O", 0.2753, 0.456, 0.2199], ["O", 0.9282, 0.4804, 0.7326], ["O", 0.2445, 0.6632, 0.3878], ["O", 0.8299, 0.4337, 0.9973], ["O", 0.7706, 0.7085, 0.4379], ["Y", 0.3114, 0.5352, 0.7865], ["Sr", 0.1165, 0.8193, 0.5298], ["O", 0.6954, 0.9311, 0.5578], ["O", 0.613, 0.0011, 0.135], ["Y", 0.6111, 0.8272, 0.4239], ["O", 0.244, 0.9137, 0.3836], ["O", 0.1057, 0.1431, 0.6201], ["O", 0.3597, 0.927, 0.8932], ["Y", 0.245, 0.8049, 0.8113], ["Y", 0.9643, 0.0893, 0.5073], ["Y", 0.2611, 0.0579, 0.0338], ["O", 0.4268, 0.1788, 0.6361], ["Y", 0.028, 0.7661, 0.0278], ["Y", 0.373, 0.0524, 0.7599], ["O", 0.818, 0.9582, 0.9366], ["O", 0.6207, 0.2324, 0.4904], ["O", 0.7762, 0.7722, 0.7299], ["O", 0.9838, 0.7059, 0.615], ["O", 0.898, 0.2613, 0.5512], ["O", 0.4942, 0.4819, 0.4385], ["O", 0.0946, 0.1319, 0.3894], ["Sr", 0.0858, 0.9748, 0.2649], ["Sr", 0.4226, 0.3279, 0.1002], ["O", 0.466, 0.7677, 0.3267], ["O", 0.6049, 0.7398, 0.9491], ["Y", 0.9075, 0.8646, 0.8044], ["O", 0.5573, 0.0443, 0.7666], ["Sr", 0.3664, 0.8051, 0.5154], ["O", 0.2448, 0.1338, 0.8652], ["Sr", 0.2722, 0.5138, 0.5119], ["Sr", 0.4313, 0.5638, 0.2729], ["Y", 0.4546, 0.3194, 0.5126], ["Sr", 0.6731, 0.532, 0.3495], ["O", 0.3381, 0.1638, 0.1579], ["O", 0.098, 0.463, 0.4414], ["O", 0.9417, 0.7061, 0.8807], ["O", 0.3856, 0.6686, 0.1064], ["Sr", 0.2633, 0.0945, 0.4966], ["O", 0.3292, 0.913, 0.1281], ["O", 0.3766, 0.4402, 0.9278], ["Y", 0.2928, 0.7842, 0.2507], ["Y", 0.4354, 0.8002, 0.9988], ["O", 0.5359, 0.746, 0.5769]]}, "run_times": ["r²SCAN and HSE06 on the channel's crystal in our DFT code (4 atoms): 11 s on 16 vCPUs (Intel Xeon).", "melt, quench and vibrations of the glass with PET-MAD, 6 runs (99 atoms): 1,031 to 2,502 s each on 4 vCPUs (AMD EPYC).", "r²SCAN relaxation of the glass in our DFT code, 6 runs (99 atoms): 324 to 626 s each on 16 vCPUs (AMD EPYC, Intel Xeon).", "levels of the glass in our DFT code, once with HSE06 and twice with dielectric-dependent PBE0, 6 runs (99 atoms): 222 to 485 s each on 16 vCPUs (AMD EPYC, Intel Xeon).", "melt and quench of the insulator on the channel with PET-MAD, 10 runs (285 atoms): 1,212 to 2,802 s each on 16 vCPUs (AMD EPYC).", "r²SCAN relaxation of the stack in our DFT code, 10 runs (375 atoms): 460 to 1,153 s each on 16 vCPUs (AMD EPYC, Intel Xeon)."]}